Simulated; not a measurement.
{"formula": "BaCuO2Cl", "space_group": "Cmcm", "property": "refractive index and optical absorption", "method": {"name": "r²SCAN by independent particles, moved to HSE06's gap, without excitons, local fields, phonons or spin–orbit coupling", "program": "dft", "known_error": "In our tests on 54 crystals with direct gaps over 1.2 eV, it missed the refractive index measured below the gap by 3% on average, while Abbe numbers were about a quarter too high, and absorption near the edge was often only half the measured."}, "notes": ["The onsets share the error of HSE06's gap. In our tests on 80 compounds of Cu or Ag, HSE06 missed the measured gap by 0.35 eV on average, and was usually too narrow.", "Coordinates of k are in the reciprocal axes of the conventional cell.", "The remaining notes are on the crystal's structure and ground state.", "In our tests on oxides and fluorides of Cu or Ag that is beyond divalent, the gap in r²SCAN was typically 45 to 65% narrower than HSE06's, which may itself be too wide."], "caution": "Some of these results are doubtful; see the notes after them.", "values": {"refractive_index_at_long_wavelengths": 1.87, "electronic_permittivity": 3.51, "refractive_index_at_589_nm": 1.94, "refractive_index_at_589_nm_by_polarisation": {"along a": 1.98, "along b": 1.67, "along c": 2.12}, "birefringence_at_long_wavelengths": 0.378, "birefringence_at_589_nm": 0.453, "abbe_number": 18, "onset_of_direct_absorption_at_1_per_μm_eV": 3.4, "onset_above_band_gap_eV": 0.5, "onset_of_direct_absorption_at_10_per_μm_eV": 4.28, "direct_absorption_at_589_nm_per_μm": 0, "efficiency_of_an_ideal_solar_cell_0.5_μm_thick_by_direct_absorption_percent": 1.0}, "structure": {"cell": {"a": 5.696, "b": 13.512, "c": 5.343}, "sites": [["Ba", "4c", 0, 0.1297, 0.25], ["Cu", "4c", 0, 0.4949, 0.25], ["O", "8e", 0.2842, 0, 0], ["Cl", "4c", 0, 0.743, 0.25]], "relaxed_in": "r²SCAN", "starting_structure": "a guess, made by putting other elements into another crystal's structure, and relaxing or resizing it with learned potentials"}, "ground_state": {"method": "r²SCAN", "program": "dft", "energy_above_hull_meV_per_atom": 0, "magnetic_order": "none"}, "notes_on_the_results": {"notes": ["Every transition is moved up by 1.72 eV, which makes the least direct gap 3.33 eV, as in HSE06. The band gap in HSE06 is 2.90 eV, and without phonons nothing is absorbed between the two.", "The transition across r²SCAN's least direct gap, at a point near k = (0.5, 0.5, 0.3), is forbidden or nearly so: its Kane energy 2|p|²/m is under 0.01 eV. No transition at that point up to 3.0 eV higher has a mean Kane energy of 1 eV.", "Some polarisation reaches 1 per μm at 3.37 eV, and at 4.37 eV all of them do, a spread of 1.00 eV. By axis, it is first reached at 3.37 eV along a, 4.37 eV along b and 3.38 eV along c. In between, the strongest absorption falls back to 0.82 per μm, at 3.76 eV.", "Up to 10 eV, the mean ε₂, smoothed by 0.1 eV, has peaks of 5.7 at 4.8 eV and 1.3 at 6.7 eV.", "Sunlight (AM1.5G) offers 2.4 mA/cm² above the band gap of 2.90 eV, of which a film 500 nm thick on a mirror, with no reflection at its front, absorbs 0.4 by direct transitions. With only the radiative loss of a perfect absorber with that gap, a film's efficiency would be 1.0%. With so indirect a gap a real film also absorbs with a phonon's help, as silicon does, and could be far more efficient. That is as uncertain as the absorption near the edge.", "The shift exceeds the gap that it corrects, so the strength of the absorption near the edge is uncertain."]}, "run_times": {"this_property": ["HSE06 single point with band energies (10 atoms, 90 k-points, bands at 6 k-points): 30 s on 16 vCPUs (Intel Xeon).", "r²SCAN single point with independent-particle optics (10 atoms, 72 k-points, 36-point k-mesh for the optics, 98 bands, k·p interpolation between the k-points): 78 s on 4 vCPUs (Intel Xeon).", "r²SCAN single point with independent-particle optics (10 atoms, 72 k-points, 1 k-point for the optics, 27 empty bands): 22 s on 4 vCPUs (Intel Xeon).", "Together these used 15 vCPU-minutes."]}}